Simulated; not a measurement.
{"formula": "Hf3ZrO8", "space_group": "P1", "property": "relaxed structure and formation energy", "method": {"name": "r²SCAN", "program": "dft", "known_error": "On oxides and halides in our tests, it missed measured formation enthalpies by 0.07 eV per atom and volumes by 1% on average. Its competing phases and elements may have used one too. Put on one zero, their energies agreed within 0.13 meV per atom in nine of ten, but about one magnetic run in fifty ended in another state."}, "notes": ["A learned potential took the relaxation's first steps, and DFT finished it. No distortion of lower symmetry was looked for, except any that an order of spins or orbitals brings, so the crystal may be unstable against one.", "The values with spin–orbit coupling rest on a further run, with no atom moved. All the others leave it out.", "The hull is built from a list of measured and predicted phases of these elements, in the same method. Most of those were relaxed by a learned potential and then loosely by DFT, which in a few left the potential's cell as it was.", "In our tests the cohesive energies of 22 transition metals missed by 0.4 eV per atom on average, and a compound carries its elements' errors in proportion.", "A label such as Hf1 counts that element's sites, in the structure's order.", "The formation energy is relative to hcp Hf, ω-Zr (lower in r²SCAN than its usual form) and O₂ molecules.", "Our list of phases has no other structure of this formula, so none was compared.", "The gap in r²SCAN is typically 20 to 30% too narrow, by our tests."], "values": {"formation_energy_eV_per_atom": -3.767, "energy_above_hull_meV_per_atom": 20, "cohesive_energy_eV_per_atom": 7.73, "band_gap_eV": 4.65, "gap_is_direct": false, "least_direct_gap_eV": 4.9, "density_g_per_cm3": 9.33, "volume_Å3_per_atom": 11.19, "magnetic_order": "none", "formation_energy_with_spin_orbit_eV_per_atom": -3.763, "band_gap_with_spin_orbit_eV": 4.62, "least_direct_gap_with_spin_orbit_eV": 4.89, "dimensions_of_bonding": 3, "is_polar": true, "nearest_neighbours_Å": {"Hf–O": 2.03, "Zr–O": 2.04}, "neighbours": {"Hf1, Hf2 and Hf3": "7 O at 2.03 to 2.25 Å", "Zr": "7 O at 2.04 to 2.26 Å", "O1, O3 and O4": "1 Zr at 2.04 to 2.16 Å and 2 Hf at 2.03 to 2.14 Å", "O2": "3 Hf (1 at 2.03, 1 at 2.14 and 1 at 2.15 Å)", "O5 and O8": "3 Hf at 2.11 to 2.24 Å and 1 Zr at 2.26 Å", "O6 and O7": "1 Zr at 2.13 to 2.15 Å and 3 Hf at 2.12 to 2.25 Å"}, "shortest_distances_of_other_pairs_Å": {"Hf–Hf": 3.41, "Hf–Zr": 3.42}, "lowest_mixture_of_other_formulas": [{"formula": "HfO2", "space_group": "P2_1/c", "share_of_atoms": 0.75, "formation_energy_eV_per_atom": -3.802, "structure_is_from": "the Materials Project"}, {"formula": "ZrO2", "space_group": "P2_1/c", "share_of_atoms": 0.25, "formation_energy_eV_per_atom": -3.742, "structure_is_from": "the Materials Project"}], "energy_above_that_mixture_meV_per_atom": 20}, "structure": {"cell": {"a": 5.041, "b": 5.069, "c": 5.256, "alpha": 90.09, "beta": 90.01, "gamma": 90.15}, "sites": [["Hf", "1a", 0, 0, 0], ["Hf", "1a", 0, 0.5007, 0.4353], ["Hf", "1a", 0.5346, 0.5004, 0.9356], ["Zr", "1a", 0.5329, 0.0008, 0.4989], ["O", "1a", 0.1954, 0.1417, 0.3358], ["O", "1a", 0.2008, 0.6429, 0.1035], ["O", "1a", 0.3369, 0.1406, 0.8374], ["O", "1a", 0.3373, 0.6371, 0.6027], ["O", "1a", 0.7301, 0.2514, 0.1981], ["O", "1a", 0.7312, 0.7498, 0.2353], ["O", "1a", 0.8069, 0.2504, 0.7001], ["O", "1a", 0.8076, 0.7491, 0.7367]], "relaxed_in": "r²SCAN", "before_relaxation": {"source": "an ordered model of a disordered alloy, made by putting other elements into a structure from the Materials Project or the Crystallography Open Database and relaxing it with the learned potential PET-OMat", "space_group": "P1", "cell": {"a": 5.059, "b": 5.098, "c": 5.274, "alpha": 90.09, "beta": 90.01, "gamma": 90.17}, "sites": [["Hf", "1a", 0, 0, 0], ["Hf", "1a", 0.0001, 0.5009, 0.4332], ["Hf", "1a", 0.5345, 0.5008, 0.9336], ["Zr", "1a", 0.5323, 0.001, 0.4986], ["O", "1a", 0.1974, 0.1465, 0.3329], ["O", "1a", 0.2037, 0.6477, 0.1047], ["O", "1a", 0.3336, 0.1455, 0.8354], ["O", "1a", 0.3345, 0.6413, 0.6037], ["O", "1a", 0.7314, 0.2526, 0.1959], ["O", "1a", 0.7326, 0.7504, 0.2345], ["O", "1a", 0.8054, 0.2516, 0.6985], ["O", "1a", 0.8069, 0.7497, 0.7364]]}}, "notes_on_the_results": {"notes": ["Through its 7 O, each Hf shares edges with 4 Hf and 2 Zr, and corners with 4 Hf and 2 Zr. Through its 7 O, Zr shares edges with 6 Hf, and corners with 6 Hf.", "No moments survive from a start with parallel spins.", "The band gap is indirect, from Γ to a point near k = (0.49, −0.36, 0.26). The least direct gap lies at a point near k = (0.49, 0.01, −0.06). Here k is in the reciprocal axes of the conventional cell."]}, "run_times": {"relaxation_and_ground_state": ["The learned potential PET-MAD, first guess at the structure, which DFT may not use (12 atoms): 12 s on 4 vCPUs (Intel Xeon).", "r²SCAN single point, 3 runs (12 atoms): from 11 s (48 k-points) to 31 s (288 k-points) on 4 vCPUs, summing to 58 s.", "r²SCAN relaxation (12 atoms, 90 k-points, 7 steps): 21 s on 4 vCPUs (AMD EPYC 9R45).", "r²SCAN single point with band energies, 3 runs (12 atoms, 90 k-points): from 13 s (bands at 29 k-points) to 58 s (bands at 215 k-points) on 4 vCPUs, summing to 93 s.", "r²SCAN+SOC single point with band energies (12 atoms, 48 k-points, bands at 16 k-points): 58 s on 4 vCPUs (Intel Xeon 6975P-C).", "Together these used 16 vCPU-minutes."]}}